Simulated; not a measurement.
{"formula": "Fe4N", "space_group": "Pm-3m", "property": "relaxed structure and ground state", "method": {"name": "r²SCAN+D4", "program": "dft", "in_general": "The crystal is relaxed with density functional theory in a plane-wave PAW code, using r²SCAN+D4, with spin. That is r²SCAN, a meta-GGA functional, with the D4 correction for dispersion forces. DFT starts from a learned potential's guess (PET-MAD or PET-OMat) where that lies near the starting structure, and from the starting structure too where the guess goes far. A few collinear magnetic orders are tried wherever a moment survives, and the relaxation keeps the starting symmetry unless such an order lowers it. All this is at 0 K, for perfectly ordered crystals, without zero-point energy, spin–orbit coupling or a Hubbard U. D4 adds an attraction between pairs of atoms, whose strength goes by their elements, their numbers of neighbours and their estimated charges, and a term for triples. For many elements the pairs' strength can change abruptly with the number of neighbours, which put steps of up to 40 meV per atom in the energies of their measured crystals as we scaled the cells. Such steps turned up with Be, Na, Mg, K, Ca, Cr, Mn, Fe, Co, Ni, Rb, Sr, Tc, Ru, Pd, In, Sn, Cs, Ba, Eu, Re, Os, Tl and Pb, though seldom with some of them. Smaller ones, of up to about 7 meV per atom, also turned up with some of the other elements, most often Mo and W.", "caveats": ["In our tests, without D4, r²SCAN made most magnetic metals' net moments too large, a few by over half. A weak moment can be several times too large, and even a large one may not be real.", "This is the accepted structure, with N in an octahedron of Fe. It has also been described in P-43m."]}, "notes": ["In our tests, without D4, r²SCAN made most magnetic metals' net moments too large, a few by over half. A weak moment can be several times too large, and even a large one may not be real.", "The dispersion term of r²SCAN+D4 can change abruptly with an atom's number of neighbours. As we scaled measured crystals' cells, this put steps of up to 39 meV per atom in the energies of some with Fe. We didn't check this crystal or its elements' references for such a step. One could make its cell and energy wrong."], "values": {"volume_Å3_per_atom": 10.82, "density_g_per_cm3": 7.29, "formation_energy_eV_per_atom": -0.082, "band_gap_eV": 0.0, "magnetic_order": "ferromagnetic", "net_spin_moment_μB_per_formula_unit": 10.87, "largest_atomic_spin_moment_μB": 3.11}, "structure": {"cell": {"a": 3.782}, "sites": [["Fe", "1a", 0, 0, 0], ["Fe", "3c", 0, 0.5, 0.5], ["N", "1b", 0.5, 0.5, 0.5]], "relaxed_in": "r²SCAN+D4", "starting_structure": "a calculated one from the Alexandria database", "before_relaxation": {"space_group": "Pm-3m", "cell": {"a": 3.793}, "sites": [["Fe", "1a", 0, 0, 0], ["Fe", "3c", 0, 0.5, 0.5], ["N", "1b", 0.5, 0.5, 0.5]]}}, "notes_on_the_results": {"notes": ["Relaxed Fe₄N: space group Pm-3m, 5 atoms in the primitive cell, 10.82 Å³ per atom, 7.29 g/cm³", "Neighbours: Fe1 has 12 Fe at 2.67 Å [cuboctahedron]. Fe2 has 2 N at 1.89 Å (180° apart) and 12 Fe at 2.67 Å. N has 6 Fe at 1.89 Å [NFe₆ octahedron].", "Formation energy: −0.082 eV per atom, from ferromagnetic bcc Fe (space group Im-3m) and N₂ molecules.", "Magnetism: ferromagnetic, with a net moment of 10.87 μB per formula unit (μ₀M = 2.341 T). The pairs that N bridges at over 140° are Fe–N–Fe at 3.78 Å (180°). The moments within atomic spheres, whose radii are about 0.4 of each atom's shortest bond and so grow with it, are Fe1 3.11, Fe2 2.51, N 0.07 μB.", "This is the lowest state found from 11 collinear starts. On the structure relaxed from parallel spins, rougher runs with fewer k-points give the states these energies in meV per Fe, by the share of pairs that are opposed: parallel, 0; 1/3 of Fe1–Fe2 at 2.67 Å, 2/3 of Fe2–Fe2 at 2.67 Å and none of bridged Fe2–Fe2 at 3.78 Å, +123; 1/4 of Fe1–Fe2 at 2.67 Å, 1/4 of Fe2–Fe2 at 2.67 Å and half of bridged Fe2–Fe2 at 3.78 Å, +130; half of Fe1–Fe2 at 2.67 Å, half of Fe2–Fe2 at 2.67 Å and all of bridged Fe2–Fe2 at 3.78 Å, +219. With each relaxed and with the full k-points, the best other state of short period (2/3 of Fe1–Fe2 at 2.67 Å, 2/3 of Fe2–Fe2 at 2.67 Å and none of bridged Fe2–Fe2 at 3.78 Å) lies 273 meV per Fe higher. An order that turns over less often, as with two layers up and two down, or unevenly, as with one spin in four, lies closer to parallel spins, at +106 meV per Fe with the full k-points, but isn't counted as the best other state. The list leaves out further states, from +136 up.", "Band gap (r²SCAN+D4): none, so it is a metal. The density of states at the Fermi level, averaged over about 0.1 eV, is 0.48 per eV per atom. Its spin polarisation is 58%, in favour of the minority spin."]}, "run_times": {"this_calculation": ["The learned potential PET-OMat, first guess at the structure, which DFT may not use (5 atoms): 9 s on 4 vCPUs (AMD EPYC).", "r²SCAN+D4 single point, 16 runs: from 4 s (5 atoms, 9×9×9 k-mesh, light settings) to 1.7 min (10 atoms, 784 k-points, spin-polarised) on 4 vCPUs, summing to 5.8 min.", "r²SCAN+D4 single point (20 atoms, 256 k-points, spin-polarised, light settings): 14 s on 16 vCPUs (Intel Xeon).", "r²SCAN+D4 relaxation, 2 runs (5 atoms, 686 k-points, spin-polarised): 7 s (5 steps) and 77 s (6 steps) on 4 vCPUs.", "r²SCAN+D4 relaxation (10 atoms, 384 k-points, spin-polarised, 7 steps): 16 s on 16 vCPUs (Intel Xeon).", "r²SCAN+D4 single point, 2 runs (5 atoms, spin-polarised): 15 s (9×9×9 k-mesh, light settings) and 3.0 min (1,568 k-points) on 4 vCPUs (Intel Xeon).", "r²SCAN+D4 relaxation (5 atoms, 686 k-points, spin-polarised, 8 steps): 7.4 min on 4 vCPUs (Intel Xeon).", "r²SCAN+D4 single point with band energies (5 atoms, 1,458 k-points, bands at 140 k-points, spin-polarised): 56 s on 4 vCPUs (Intel Xeon).", "Together these used 84 vCPU-minutes."]}}